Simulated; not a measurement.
{"property": "XPS core-level shifts at a defect", "host": "In₀.₅Ga₀.₅As, with In and Ga in alternate (001) planes (the real alloy is mostly random)", "formula": "InGaAs2", "space_group": "P-4m2", "defect": "Re on a site of Ga", "symbol": "Re_Ga(0)", "charge": 0, "series": ["Core-level shifts of the host's atoms around a guest on a site of Ga in In₀.₅Ga₀.₅As, with In and Ga in alternate (001) planes (the real alloy is mostly random)"], "method": "Every value is calculated by DFT, and not measured, in the plane-wave PAW program VASP 6.6.1. The cell has 216 sites, on a lattice from r²SCAN in our DFT code, with one mean-value k-point, a cutoff of 410 eV, a finer grid for the density than usual and the PAW files As_GW, Ga_GW, In and Re_pv. The Ga that gets a hole has Ga_d_GW instead, whose d shell is in the valence, both with the hole and without, but not in the relaxation or the table of atoms. The start is the lowest state of this charge in an earlier search of many sites, shapes and spins, in r²SCAN and HSE06. Its relaxation is in the meta-GGA r²SCAN, as a closed shell. That state's bonds, charges and core levels are used to choose at most three atoms, within 5.5 Å of the defect. On that structure, r²SCAN, the screened hybrid HSE06 and the GGA PBEsol give each one's binding energy as the difference of two total energies (ΔSCF), without and with a whole core hole. Its electron leaves the cell, the valence electrons relax, and the atoms and the other core electrons are held. The hole has no spin, and there is no spin–orbit coupling. Such an energy holds a constant of the PAW file, so only its shift is given, from a reference in the same supercell. Our own code aligns each cell with the perfect one by its far atoms' core levels, and takes out the potential of a charged defect's images, as Kumagai and Oba's point charges (Phys. Rev. B 89, 195205) in the crystal's calculated static permittivity. Bader charges are from critic2, with the smooth valence density summed in the whole density's basins, so they can differ from all-electron ones. The warm-ups start from neutral atoms' density, which in a charged cell draws a harmless warning from VASP's mixer (BRMIX).", "definitions": "A positive shift is to a higher binding energy. It's that between two peaks of one sample, with one Fermi level, in the limit of few defects. A defect that moves the Fermi level also moves all the peaks together, which isn't counted. A charged defect's own potential is counted, with no screening by free carriers or by a nearby defect of the other sign. The initial-state part is from the Kohn–Sham core level in the ground state, and the screening part is the rest, which is negative where the electrons screen the hole better than at the reference. The final state is the one that an SCF with a closed shell reached, and there are no satellites, widths or intensities. Few atoms lie beside a dilute defect, so a shift doesn't show that its peak could be seen. A small v is a vacancy.", "lab_check": "This method missed its lab check, whose mark was a mean miss of 25%. On 36 shifts of a host's atom with one or two known bonds changed, r²SCAN's mean miss was 0.63 eV, or 56% of the measured shifts' mean size (59% in HSE06 and 52% in PBEsol). Of the 34 that were measured at 0.3 eV or more, it gave 33 the right sign and 1 almost no shift, but it gave the smaller shift of Si–H in silicon the wrong sign. All are lines of O, C, Si, Ge or As, so no metal's line was checked, and none was measured at a lone defect in a bulk crystal. They are of the same bond at a surface, at an interface or in a film, where its strain, screening and charge differ. Our shift was too large in 13 of the 14 where our defect was charged (mostly O–H), and too small in 15 of the 22 where it was neutral. On 6 shifts between two forms of a guest, mostly in heavily doped or implanted samples, r²SCAN's mean miss was 2.55 eV (89%), with every sign right. Most of that miss is from two shifts in SiO₂ between forms of opposite charge, which it made about 2.5 times too large.", "known_error": "In our tests in r²SCAN, a cell about twice as large moved 35 shifts at 16 charged defects by a mean 0.02 eV (1.5% of their mean size) and at most 0.08, and 12 shifts at 6 neutral ones by a mean 0.04 eV (6%) and at most 0.15, at a deep defect in silicon. A cutoff of 600 eV with harder PAW files for the light elements moved 20 shifts by a mean 0.01 eV (0.7%). Like atoms' core levels in the perfect cells differ by up to 0.04 eV, and mostly by under 0.01, so a shift of under 0.1 eV means little. Searching 47 defects again, with three times the random moves, found a state that was over 0.1 eV lower at 5 of their 154 stable charges (3%), all in oxides.", "notes": ["Re's own line isn't given, as this defect is the reference for Re's other forms in this crystal.", "With one k-point, atoms that should be alike beside a deep defect in silicon can differ in their places and shifts, and the most shifted of them is the one given. This host's narrow gap probably gives it the same error.", "This PAW file for As freezes the shallow 3d shell that holds the hole, which can put its shifts off, above all beside O or F. "], "lines": [{"line": "As 3d", "atom": "As5", "which": "the As whose bonds the defect changes most, or one of several such, which is on or near a site of its own, 2.4 Å from the nearest part of the defect", "neighbours_in_r²SCAN": "1 Re at 2.40 Å, 1 Ga at 2.51 Å and 2 In at 2.65 Å", "Bader_charge_in_r²SCAN_e": -0.58, "against": "the line of As in the perfect crystal", "shift_eV": {"r²SCAN": -0.06, "HSE06": -0.07, "PBEsol": -0.07}, "agreement_between_methods": "The three methods agree that it's within 0.1 eV of zero. They span 0.01 eV.", "parts_in_r²SCAN_eV": {"initial_state": -0.01, "screening": -0.05}, "alignment_and_images_included_in_r²SCAN_eV": -0.01, "reference_sites_in_r²SCAN": [{"neighbours": "2 Ga at 2.48 Å and 2 In at 2.63 Å", "Bader_charge_e": -0.69}]}, {"line": "Ga 2p", "atom": "Ga7", "which": "of the Ga at and around the defect, the one with the largest initial-state shift, which is on or near a site of its own, 4.1 Å from the nearest part of the defect", "neighbours_in_r²SCAN": "4 As at 2.48 to 2.51 Å", "Bader_charge_in_r²SCAN_e": 0.66, "against": "the line of Ga in the perfect crystal", "shift_eV": {"r²SCAN": -0.14, "HSE06": -0.12, "PBEsol": -0.15}, "agreement_between_methods": "The three methods agree on the sign. They span 0.03 eV, or 22% of their mean size.", "parts_in_r²SCAN_eV": {"initial_state": -0.06, "screening": -0.08}, "alignment_and_images_included_in_r²SCAN_eV": -0.01, "reference_sites_in_r²SCAN": [{"neighbours": "4 As at 2.48 Å", "Bader_charge_e": 0.68}]}], "structure_in_r²SCAN": {"shape": "One Re lies on a 4-fold site of Ga, with 4 As at 2.40 Å.", "largest_force_eV_per_Å": 0.02, "triplet_above_the_closed_shell_at_this_structure_and_k_point_eV": 0.43, "nearest_and_most_shifted_atoms": {"columns": "atom, x, y and z (Å from the defect's middle), Bader charge (e), and initial-state shift (eV; As 3d, Ga 2p and In 3d) from its own site in the perfect crystal, or for one of the defect's own atoms from its reference. The initial-state shifts of Ga and In are rough here, with the d shell frozen, which has moved them by up to 0.6 eV, or more than their size", "rows": ["Re1 0.000 0.000 0.000 +0.35 –", "As2 2.010 0.006 -1.309 -0.57 +0.00", "As3 -2.009 0.007 -1.309 -0.57 +0.00", "As4 0.001 -2.005 1.316 -0.57 +0.01", "As5 0.001 2.010 1.315 -0.58 -0.01", "Ga6 0.001 -4.143 0.003 +0.66 -0.06", "Ga7 -4.145 0.002 0.008 +0.66 -0.07", "Ga8 4.145 0.002 0.008 +0.66 -0.07", "Ga9 0.000 4.147 0.002 +0.66 -0.06", "In10 -2.072 -2.071 -2.953 +0.69 -0.03", "In11 2.073 -2.071 -2.953 +0.69 -0.03", "In12 -2.076 -2.062 2.960 +0.69 -0.04", "In13 2.077 -2.062 2.960 +0.69 -0.04", "In14 2.071 2.084 -2.951 +0.69 -0.04", "In15 -2.071 2.085 -2.952 +0.69 -0.04", "In16 -2.076 2.079 2.960 +0.69 -0.03"]}, "primitive_cell_Å": ["4.1530 0.0000 0.0000", "0.0000 4.1530 0.0000", "0.0000 0.0000 5.9224"], "supercell_matrix": [[3, -3, 0], [3, 3, 0], [0, 0, 3]], "nearest_image_Å": 17.6}, "run_times": ["r²SCAN relaxation in VASP, with core levels and a triplet's single point (216 atoms): 3,217 s on 16 vCPUs (AMD EPYC).", "r²SCAN relaxation of the perfect cell in VASP, with core levels (216 atoms): 1,506 s on 16 vCPUs (AMD EPYC).", "r²SCAN single point in VASP, and its Bader charges in critic2, 2 runs (216 atoms): 931 to 989 s each on 16 vCPUs (Intel Xeon).", "r²SCAN single points without a core hole and with each, in VASP, from a semilocal warm-up, 4 runs (216 atoms): 770 to 2,479 s each on 16 vCPUs (AMD EPYC, Intel Xeon).", "HSE06 single point without a core hole, in VASP, from a semilocal warm-up, 4 runs (216 atoms): 3,443 to 4,748 s each on 16 vCPUs (AMD EPYC).", "HSE06 single point with a core hole, in VASP, from a semilocal warm-up, 4 runs (216 atoms): 2,439 to 3,345 s each on 16 vCPUs (AMD EPYC).", "PBEsol single points without a core hole and with each, in VASP, from a semilocal warm-up, 4 runs (216 atoms): 593 to 1,661 s each on 16 vCPUs (AMD EPYC).", "PBEsol single point without a core hole, in VASP, from a semilocal warm-up (216 atoms): 262 s on 16 vCPUs (AMD EPYC)."]}